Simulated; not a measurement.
{"step": "AlI* → Al* + I*", "face": "Ni₂Al₃(10-11)", "about": "Part of a network of reactions for the thermal atomic layer deposition of Ni2Al3 on itself. The slab was cut from the crystal at rev-vdW-DF2's lattice (a = 4.023, c = 4.895 Å), and is 8.5 Å thick, with its lowest 56% of atoms held and Al outermost. In rev-vdW-DF2 it had the lowest surface energy of 27 endings of 9 low-index faces that aren't polar, each in its smallest cell, at chemical potentials midway between those of the film's equilibria with its two neighbouring solids. In rev-vdW-DF2's tests of this slab with Cl, CO and an adatom, a finer k-mesh than the energies' moved an energy of adsorption by up to 0.01 eV (0.9%), a wider cell (where the site was the same) by 0.01 eV (0.9%), and more held layers by 0.04 eV (2.9%), where the percentages are of those energies' mean size.", "method": "Plane-wave PAW DFT in our DFT code. rev-vdW-DF2 made the structures and vibrations, from starts that learned potentials proposed, and r²SCAN+rVV10, optB88-vdW and RPBE are single points on those structures. optB88-vdW is close kin to rev-vdW-DF2, so their agreement shows little, and RPBE has no dispersion, so it binds large fragments too weakly. A star marks what is adsorbed. Each fragment is alone in its cell on a clean face, where a film that grows is crowded and rough. Energies are electronic, with no zero-point energy unless they say so. The slab is Al60Ni30, with its lowest 50 atoms held, in a cell of 1.21 nm² by 25 Å, with a dipole correction. Its k-mesh is 2×2 shifted for structures and 3×3 for energies, which are extrapolated from a Gaussian smearing of 0.2 eV. Each energy had a search for lower electronic states. rev-vdW-DF2's also tested for a magnet, and the other methods have spin only where it found one. Wavenumbers are with the slab held still, so by the reduced mass the stretch of a bond to one of its atoms is too low, by up to about half where that atom is much the lighter. Reactants and products are each at their lowest found, and apart, from runs that aren't among those timed here. Free molecules and solids were relaxed in rev-vdW-DF2 too, in cells and meshes of their own, and each method has one cutoff for them and the slab. Atoms count as bonded within 1.22 times the sum of their covalent radii plus 0.1 Å, and hollows of different stacking aren't told apart.", "search": "The learned potential PET-MAD began 18 scans and 40 guesses with the bonds half made, and refined the lowest, which it also tried at 24 other places. Another learned potential climbed from 32 copies of the lowest tops. DFT tried 3 of the lowest paths, and a lower one may exist. Moves between sites and conformers are taken to be faster than the step. One calculator jumped between all these structures, which is the likely cause of any warning on its trajectory's energy.", "known_errors": ["Against 15 barriers of small molecules on Ru, Rh, Ir and NiAl, derived from measurements (three are those of functionals that match molecular beams, one of them RPBE), the mean absolute error was 0.41 eV (46% of the mean size) in rev-vdW-DF2, 0.50 (55%) in r²SCAN+rVV10, 0.35 (39%) in optB88-vdW and 0.16 (18%) in RPBE. On average rev-vdW-DF2 put the 7 from the gas 0.56 eV (77%) too low, the 5 splittings on the surface 0.29 eV (31%) too low and the 3 recombinations 0.28 eV (22%) too high. In rev-vdW-DF2, 29 differences between them of over 0.2 eV (0.87 on average) were 58% off, and 86% had the right sign. So rev-vdW-DF2 missed our pass mark (0.2 eV and 25%, with differences under 50% off and 85% right in sign). RPBE met it. Trends between faces are barely tested. No measured case had a halogen, a precursor or a large ligand, or was on Mo or a silicide.", "In all 26 whole reactions that were checked against tabulated enthalpies (of metal halides, carbonyls and RuO₄), all four methods put the way from the gaseous precursor to the film too far uphill, by a mean 1.6 to 1.9 eV a molecule (47% to 57% of the mean size). Their spread doesn't show this error, and how it's shared among the steps is unknown.", "A random 162 steps were searched again on PET-MAD alone, about three times as hard and from another seed. In rev-vdW-DF2 its top was over 0.1 eV lower (about 14% of a typical barrier) in 24, and that much higher in 11. Only 10 of the lower ones were converged saddles that lead to the products, and those were at most 0.5 eV lower.", "As a test of the program alone, VASP made r²SCAN+rVV10 single points on the same structures for 1099 steps of smaller fragments without spin. Its barriers differed from our DFT code's by a mean 0.004 eV (0.6% of their mean size), and by at most 0.03."], "outcome": "The top is a saddle that was converged on DFT's forces, with a negative curvature along its mode. DFT relaxations from its two sides gave the structures before and after it. Those could stop at 0.05 eV/Å, so either may be a shelf and no true minimum.", "top_above_the_reactants_eV": {"rev-vdW-DF2": 0.16, "r²SCAN+rVV10": 0.23, "optB88-vdW": 0.17, "RPBE": 0.47, "range": "0.31 eV, 120% of their mean size (0.07 eV without RPBE)"}, "top_above_the_free_molecule_eV": {"rev-vdW-DF2": -2.17, "r²SCAN+rVV10": -2.49, "optB88-vdW": -2.14, "RPBE": -1.71, "range": "0.78 eV, 37% of their mean size (0.35 eV without RPBE)", "signs": "agree"}, "reaction_energy_eV": {"rev-vdW-DF2": -0.48, "r²SCAN+rVV10": -0.49, "optB88-vdW": -0.46, "RPBE": -0.24, "range": "0.25 eV, 60% of their mean size (0.03 eV without RPBE)", "signs": "agree"}, "rates": {"about": "By transition-state theory, at kT/h over the highest in free energy of the top and the two sides, with no tunnelling, diffusion or count of equivalent paths. Where two fragments meet, a constant is per site, and is to be multiplied by both coverages. The adsorbate's atoms vibrate harmonically on a rigid slab, with imaginary modes and those under 50 cm⁻¹ raised to that, which understates the entropy of what is loosely bound.", "°C": [200, 300, 400], "forward": {"rev-vdW-DF2_zero_point_change_to_the_top_eV": -0.01, "rev-vdW-DF2_prefactor_over_the_top_at_300_°C_per_s": "2.2e+12", "log10_rate_constant_per_s": {"rev-vdW-DF2": [10.8, 11.1, 11.3], "r²SCAN+rVV10": [10.1, 10.5, 10.8], "optB88-vdW": [10.6, 10.9, 11.2], "RPBE": [7.4, 8.3, 8.9], "range": [3.4, 2.8, 2.4], "range_without_RPBE": [0.7, 0.6, 0.5]}}, "backward": {"rev-vdW-DF2_zero_point_change_to_the_top_eV": -0.01, "rev-vdW-DF2_prefactor_over_the_top_at_300_°C_per_s": "2.2e+12", "log10_rate_constant_per_s": {"rev-vdW-DF2": [5.7, 6.9, 7.7], "r²SCAN+rVV10": [4.8, 6.1, 7.0], "optB88-vdW": [5.7, 6.9, 7.7], "RPBE": [4.9, 6.2, 7.1], "range": [0.9, 0.8, 0.7], "range_without_RPBE": [0.9, 0.8, 0.7]}}, "from_the_gas": {"about": "Of an ideal gas that is trapped at every collision, and then either leaves or takes this step, on 15 sites a nm².", "collisions_per_site_and_s_at_10_Pa": [6500.0, 5900.0, 5500.0], "log10_chance_per_collision": {"rev-vdW-DF2": [0.0, 0.0, 0.0], "r²SCAN+rVV10": [0.0, 0.0, 0.0], "optB88-vdW": [0.0, 0.0, 0.0], "RPBE": [0.0, 0.0, 0.0], "range": [0.0, 0.0, 0.0], "range_without_RPBE": [0.0, 0.0, 0.0]}}}, "in_rev-vdW-DF2": {"apart": {"AlI*": "Al to 4 Al", "Al*": "Al to 4 Al", "I*": "I to 2 Al"}, "along_the_path": {"before": {"eV_against_the_top_on_the_structures_mesh": -0.02, "parting_Al1–I2_Å": 2.78, "bonded": "Al to 4 Al; I to 1 Al"}, "top": {"eV_against_the_top_on_the_structures_mesh": 0.0, "parting_Al1–I2_Å": 3.04, "bonded": "Al to 4 Al; I to 1 Al"}, "after": {"eV_against_the_top_on_the_structures_mesh": -0.38, "parting_Al1–I2_Å": 4.36, "bonded": "Al to 4 Al; I to 2 Al"}}, "at_the_top": {"bonds_to_the_slab_Å": {"Al1–Al(s)": [2.64, 2.66, 2.7, 2.74], "I2–Al(s)": [2.81]}, "own_bonds_Å": {"Al1–I2": 3.04}, "bader_charge_e": -0.49, "bader_charges_e": {"Al1": 0.18, "I2": -0.67}, "work_function_eV": {"clean": 3.87, "with_it": 4.26}, "largest_move_of_a_slab_atom_Å": 0.36, "wavenumbers_cm-1": "24i 30 87 154 186 212", "structure_Å": "Al1 0.00 0.00 1.95; I2 -1.06 -2.75 2.67; Al(s) -1.71 0.87 0.11; Al(s) 1.59 -1.07 0.05; Al(s) 1.02 1.64 0.15; Al(s) -1.01 -1.71 0.06"}}, "notes": ["No barrier was sought between the gas and its adsorbed state."], "run_times": ["a search for a fragment's poses with the learned potential PET-MAD (92 atoms): 227 s on 16 vCPUs (Intel Xeon).", "a search for a step's saddles with the learned potential PET-MAD (92 atoms): 990 s on 16 vCPUs (Intel Xeon).", "rev-vdW-DF2 search for a saddle and its ends in our DFT code, with the learned potential PET-MAD choosing the steps, 2 runs (92 atoms): 336 to 1,085 s each on 16 vCPUs (AMD EPYC, Intel Xeon).", "rev-vdW-DF2 relaxation of a slab in our DFT code (90 atoms): 31 s on 16 vCPUs (AMD EPYC).", "rev-vdW-DF2 single point on a slab in our DFT code, with a search for lower electronic states, 3 runs (90 to 92 atoms): 43 to 1,090 s each on 16 vCPUs (Intel Xeon).", "r²SCAN+rVV10 single point on a slab in our DFT code, with a search for lower electronic states, 2 runs (90 to 92 atoms): 135 to 456 s each on 16 vCPUs (AMD EPYC, Intel Xeon).", "optB88-vdW single point on a slab in our DFT code, with a search for lower electronic states, 2 runs (90 to 92 atoms): 32 to 47 s each on 16 vCPUs (AMD EPYC).", "RPBE single point on a slab in our DFT code, with a search for lower electronic states, 2 runs (90 to 92 atoms): 42 to 48 s each on 16 vCPUs (AMD EPYC, Intel Xeon).", "searches for saddles and their ends with a learned potential, and not DFT (92 atoms): 21 s on one shared H100.", "rev-vdW-DF2 force constants of an adsorbate by finite differences in our DFT code (92 atoms): 196 s on 16 vCPUs (AMD EPYC)."]}